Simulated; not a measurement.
{"formula": "As2SeS2", "space_group": "P2_1/c", "property": "point defect", "of": {"defect": "interstitial H"}, "method": {"name": "HSE06 supercell at one k-point, with the atoms held where r²SCAN+rVV10 left them after a search in PBEsol, and corrected for its size", "program": "VASP 6.6.1, with our DFT code for the band gap and the permittivities, and pydefect 0.10.1 for the correction", "known_error": "Hydrogen's levels were 0.09 eV from measured ones on average in eight semiconductors."}, "notes": ["Charges from +1 to −1 were calculated, in a supercell of 60 atoms whose images lie 9.5 Å apart. There, at one mean-value k-point, away from Γ, VASP relaxed 13 defect structures with PBEsol, and then, with r²SCAN+rVV10, the best at each charge that the defect held. A relaxation stops, often at its first step in the second functional, once it is predicted to gain under 4 meV more in the first or 8 meV in the second, and that gain is counted. One that runs out of steps may have up to 50 meV left. The size correction (after Kumagai and Oba) uses a static permittivity of 7.8 to 15.4 by axis.", "Only its likeliest places were calculated, so a lower one may have been missed. Only the nearest neighbours are listed, so longer bonds may be left out.", "The remaining notes are on the crystal's structure and ground state.", "The gap in r²SCAN+rVV10 is typically 20 to 30% too narrow, by our tests."], "caution": "The crystal's structure or ground state is in some doubt; see the notes after the results.", "values": {"host_band_gap_eV": 1.79, "stable_charges": [1, -1], "transition_levels": [{"charges": "+1/-1", "above_valence_band_eV": 1.38, "below_conduction_band_eV": 0.41}]}, "structure": {"cell": {"a": 4.483, "b": 9.459, "c": 11.922, "beta": 107.48}, "sites": [["As", "4e", 0.053, 0.1288, 0.2786], ["As", "4e", 0.288, 0.673, 0.9832], ["Se", "4e", 0.1803, 0.0825, 0.6633], ["S", "4e", 0.0603, 0.7044, 0.5987], ["S", "4e", 0.3688, 0.6313, 0.3831]], "relaxed_in": "r²SCAN+rVV10", "starting_structure": "a calculated one from the Materials Project"}, "ground_state": {"method": "r²SCAN+rVV10", "program": "our DFT code", "energy_above_hull_meV_per_atom": 20, "magnetic_order": "none"}, "notes_on_the_results": {"notes": ["VASP then ran HSE06 on three of the defect's structures and on the perfect cell, with the atoms held. Those are the states that were stable in r²SCAN or might become so, and the hybrid hasn't tested any other charge. The valence-band top is the perfect cell's highest level, moved by r²SCAN's step from its k-point to the true top, and the gap of 1.8 eV is HSE06's by our DFT code.", "As the Fermi level rises through the gap, the defect's charge goes from +1 to −1. (+1/−1) lies 1.38 eV above the valence-band top and 0.41 eV below the conduction-band bottom. It takes more than one electron at once (negative U), and there the charge 0 lies 0.35 eV higher by a hydrogen-like estimate.", "Counting from the valence-band top, the study from r²SCAN+rVV10's energies, in the same gap, has (+1/−1) at 1.34 eV.", "At a charge of +1, it has 1 S at 1.39 Å. At a charge of −1, it has 1 As at 1.55 Å.", "The remaining notes are on the crystal's structure and ground state.", "The crystal's relaxation moved far from the starting structure.", "The crystal lies 20 meV per atom above another structure of this formula, one from our own calculations in space group P2_1/c too but with its atoms arranged differently."]}, "run_times": {"this_property": ["Our DFT code, r²SCAN single point (20 atoms, 20 k-points): 13 s on 4 vCPUs (AMD EPYC).", "Our DFT code, r²SCAN single point (20 atoms, 84 k-points): 14 s on 16 vCPUs (AMD EPYC).", "Our DFT code, r²SCAN single point with band energies, 2 runs (20 atoms, 20 k-points): 9 s (bands at 19 k-points) and 15 s (bands at 63 k-points) on 16 vCPUs (AMD EPYC).", "Our DFT code, HSE06 single point with band energies (20 atoms, 45 k-points, bands at 2 k-points): 3.9 min on 32 vCPUs (AMD EPYC).", "Our DFT code, r²SCAN single point with band energies (20 atoms, 48 k-points, bands at 4 k-points): 9 s on 16 vCPUs (AMD EPYC).", "Our DFT code, r²SCAN DFPT Γ-point phonons, permittivity and Born charges with their ground state (20 atoms, 48 k-points, further k-points of its own for the field's response): 2.5 min on 16 vCPUs (AMD EPYC).", "pydefect, finite-size charge corrections, 15 runs: 2 to 3 s each on 4 vCPUs, summing to 42 s.", "Its runs, timed or not, include those on the perfect crystal, and the semilocal search for the defect's structures."]}}